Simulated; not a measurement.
{"formula": "Sr2Zn5Ga", "space_group": "Cmcm", "property": "plasma frequency and Fermi velocity", "method": {"name": "r²SCAN", "program": "The DFT code and BoltzTraP2 26.3.1", "known_error": "In our tests on 28 metals, its plasma frequencies missed the measured ones by 13% in the median and were mostly too high, most of all in the magnets Fe and FeSn, at 1.7 and 2.6 times the measured."}, "notes": ["BoltzTraP2 interpolated the bands from 726 irreducible k-points. The sums over the Fermi surface are at 300 K, without spin–orbit coupling. The plasma frequency is Drude's, unscreened. All electrons are taken to have one mean free path λ, which isn't calculated. Correlations that make electrons heavier are left out."], "values": {"plasma_frequency_eV": 3.4, "rms_fermi_velocity_1e5_m_per_s": 4.15, "resistivity_times_mean_free_path_1e-16_ohm_m2": 19.2, "lowest_plasma_frequency_eV": 2.66, "highest_plasma_frequency_eV": 3.97, "resistivity_times_mean_free_path_along_best_axis_1e-16_ohm_m2": 14.1, "resistivity_times_mean_free_path_along_worst_axis_1e-16_ohm_m2": 31.3}, "structure": {"cell": {"a": 4.543, "b": 16.614, "c": 9.126}, "sites": [["Sr", "4a", 0, 0, 0], ["Sr", "4c", 0, 0.2063, 0.25], ["Zn", "4c", 0, 0.4049, 0.25], ["Zn", "8f", 0, 0.1821, 0.6097], ["Zn", "8f", 0, 0.3485, 0.5151], ["Ga", "4c", 0, 0.5628, 0.25]], "relaxed_in": "r²SCAN", "starting_structure": "a calculated one from the Alexandria database"}, "ground_state": {"method": "r²SCAN", "program": "dft", "energy_above_hull_meV_per_atom": 44, "magnetic_order": "none"}, "notes_on_the_results": {"notes": ["The plasma frequency is 3.97 eV along a, 3.43 along c and 2.66 along b, with a root mean square of 3.40. On their own k-mesh, these sums have 0.55 states per eV and atom at the Fermi level.", "The resistivity times λ is 14.1 × 10⁻¹⁶ Ω m² along a, 18.7 along c and 31.3 along b, with a harmonic mean of 19.2."]}, "run_times": {"this_property": ["r²SCAN single point with band energies, 7 runs (16 atoms, 144 k-points): from 18 s (bands at 56 k-points) to 44 s (bands at 726 k-points) on 16 vCPUs (AMD EPYC), summing to 3.6 min.", "BoltzTraP2, band interpolation and Boltzmann transport, 4 runs (16 atoms): from 2 s (9 bands, 56 irreducible k-points) to 5 s (10 bands, 726 irreducible k-points) on 4 vCPUs (Intel Xeon), summing to 13 s.", "Together these used 59 vCPU-minutes."]}}